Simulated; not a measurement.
{"formula": "C12H18O7", "space_group": "P-1", "property": "orbital make-up of the electronic states", "method": {"name": "r²SCAN+rVV10, with Löwdin's projections of the states", "program": "our DFT code", "known_error": "In our tests on 61 crystals, our DFT code and VASP agreed within 0.05 eV on a centre and 1 point on a share nine times in ten, but another choice of orbitals often changes a share by 10 to 60% of itself, and typically moves a centre by 0.1 eV, or by 0.3 for an early metal's d and 0.7 for a metal's p."}, "notes": ["Our DFT code projects the states on free atoms' orbitals, made orthogonal by Löwdin's method, and our own script averages over energy, so counts and shares are approximate.", "A shell's centre is the mean energy of the middle 80% of its filled states, over all its element's atoms, and its marks are the means around their 10% and 90% points. Its count includes its share of the bonds, so a formally empty shell has one too.", "Energies are from the valence-band top, and states are counted down to −12 eV. A shell may have gaps between its marks, so its centre is a mean and needn't be a level. Weight in a distant band can pull a mark far out, and the centre too.", "The shares of the highest filled and the lowest empty state are means over any states that are degenerate with them. Those within 0.3 eV can differ, since a flatter band nearby can outweigh that state.", "The rest of the states lies in shells that aren't named, such as most elements' outer s, or in no orbital, as between the atoms.", "The remaining notes are on the crystal's structure and ground state.", "In a crystal of molecules, the gap in r²SCAN+rVV10 was typically 35 to 45% narrower than by G₀W₀ in our tests."], "caution": "Some of these results are doubtful; see the notes after them.", "structure": {"cell": {"a": 7.75, "b": 9.447, "c": 9.807, "alpha": 71.11, "beta": 73, "gamma": 88.83}, "sites": [["C", "2i", 0.0059, 0.1577, 0.2008], ["C", "2i", 0.0967, 0.7262, 0.8884], ["C", "2i", 0.1128, 0.3833, 0.6085], ["C", "2i", 0.1244, 0.9521, 0.6555], ["C", "2i", 0.113, 0.0697, 0.1037], ["C", "2i", 0.1377, 0.2366, 0.2473], ["C", "2i", 0.369, 0.3708, 0.6953], ["C", "2i", 0.3768, 0.1226, 0.88], ["C", "2i", 0.3754, 0.785, 0.3622], ["C", "2i", 0.4044, 0.2126, 0.3188], ["C", "2i", 0.4055, 0.6668, 0.1598], ["C", "2i", 0.4932, 0.2612, 0.7635], ["H", "2i", -0.0043, 0.3528, 0.0098], ["H", "2i", 0.0063, 0.3015, 0.6239], ["H", "2i", 0.0517, 0.037, 0.5941], ["H", "2i", 0.0608, 0.4602, 0.6702], ["H", "2i", 0.1712, 0.6634, 0.8172], ["H", "2i", 0.1913, 0.7836, 0.9201], ["H", "2i", 0.1743, 0.4449, 0.4886], ["H", "2i", 0.1972, 0.891, 0.5821], ["H", "2i", 0.2208, 1.0092, 0.6859], ["H", "2i", 0.2853, 0.8626, 0.315], ["H", "2i", 0.2971, 0.6864, 0.4515], ["H", "2i", 0.3438, 0.2332, 0.4251], ["H", "2i", 0.3169, 0.7458, 0.1123], ["H", "2i", 0.3244, 0.566, 0.2424], ["H", "2i", 0.4672, 0.3178, 0.2314], ["H", "2i", 0.4493, 0.8414, 0.4117], ["H", "2i", 0.5029, 0.1296, 0.3294], ["H", "2i", 0.5003, 0.3656, 0.93], ["O", "2i", 0.0883, 0.9388, 0.1253], ["O", "2i", 0.1232, 0.3594, 0.2605], ["O", "2i", 0.2452, 0.2963, 0.6682], ["O", "2i", 0.2437, 0.1675, 0.9829], ["O", "2i", 0.2686, 0.149, 0.2768], ["O", "2i", 0.3814, 0.505, 0.6676], ["O", "2i", 0.3978, -0.0046, 0.8857]], "relaxed_in": "r²SCAN+rVV10", "starting_structure": "a measured one from the Crystallography Open Database"}, "values": {"filled_shells": {"C 2p": {"electrons_per_atom": 2.6, "centre_eV": -4.47, "lower_mark_eV": -8.3, "upper_mark_eV": -2.2}, "H 1s": {"electrons_per_atom": 0.7, "centre_eV": -4.64, "lower_mark_eV": -10.5, "upper_mark_eV": -2.2}, "O 2p": {"electrons_per_atom": 4.4, "centre_eV": -3.52, "lower_mark_eV": -7.0, "upper_mark_eV": -0.6}}, "shares_within_0.3_eV_of_the_valence_band_top_percent": {"O 2p": 79, "C 2p": 16, "H 1s": 2, "the rest": 3}, "shares_within_0.3_eV_of_the_conduction_band_bottom_percent": {"C 2p": 58, "O 2p": 35, "H 1s": 2, "the rest": 6}, "shares_of_the_highest_filled_state_percent": {"O 2p": 79, "C 2p": 16, "H 1s": 2, "the rest": 3}, "shares_of_the_lowest_empty_state_percent": {"C 2p": 57, "O 2p": 35, "H 1s": 2, "the rest": 6}}, "ground_state": {"method": "r²SCAN+rVV10", "program": "our DFT code", "energy_above_hull_meV_per_atom": 182, "magnetic_order": "none"}, "notes_on_the_results": {"notes": ["What a shell has below the lowest energy that is counted, as in the 2s bands of N, O and F, is left out, so its count can be short. That limit may run through a band here, so the marks and centres of H 1s may depend on it.", "The remaining notes are on the crystal's structure and ground state.", "Its volume ends 8% smaller than in the measured structure from which it began. The calculation leaves out thermal and zero-point expansion."]}, "run_times": {"this_property": ["Our DFT code, r²SCAN+rVV10 single point with density of states (74 atoms, 36 k-points, 392-point k-mesh for the density of states): 2.8 min on 16 vCPUs (AMD EPYC)."]}}